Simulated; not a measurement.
{"formula": "MnRhGe", "space_group": "Pnma", "property": "orbital make-up of the electronic states", "method": {"name": "r²SCAN, with Löwdin's projections of the states", "program": "our DFT code", "known_error": "In our tests on 61 crystals, our DFT code and VASP agreed within 0.05 eV on a centre and 1 point on a share nine times in ten, but another choice of orbitals often changes a share by 10 to 60% of itself, and typically moves a centre by 0.1 eV, or by 0.3 for an early metal's d and 0.7 for a metal's p."}, "notes": ["Our DFT code projects the states on free atoms' orbitals, made orthogonal by Löwdin's method, and our own script averages over energy, so counts and shares are approximate.", "A shell's centre is the mean energy of the middle 80% of its filled states, over all its element's atoms, and its marks are the means around their 10% and 90% points. Its count includes its share of the bonds, so a formally empty shell has one too.", "Energies are from the Fermi level, and states are counted down to −12 eV, or −17 for Ge 4s and Ge 4p. A shell may have gaps between its marks, so its centre is a mean and needn't be a level. Weight in a distant band can pull a mark far out, and the centre too.", "Densities of states are of both spins, and are converged to about 5%, except beside narrow peaks and in dips. Those at the Fermi level are averaged over about 0.1 eV, so beside a steep edge they take in its tail.", "The rest of the states lies in shells that aren't named, such as most elements' outer s, or in no orbital, as between the atoms. Most metals' empty p shells aren't projected on, so their neighbours' counts and shares take in part of that weight.", "The remaining notes are on the crystal's structure and ground state.", "The crystal lies 23 meV per atom above another structure of this formula, a measured one (COD 1535989) in space group Ima2.", "r²SCAN can give a metal moments that are too large, or that the real one lacks, and can choose the wrong order.", "r²SCAN's large moments on Mn made several metals' volumes over 5% too large in our tests."], "caution": "The crystal's structure or ground state is in some doubt; see the notes after the results.", "values": {"filled_shells": {"Mn 3d": {"electrons_per_atom": 5.5, "centre_eV": -3.16, "lower_mark_eV": -4.8, "upper_mark_eV": -1.4}, "Rh 4d": {"electrons_per_atom": 8.4, "centre_eV": -3.07, "lower_mark_eV": -5.3, "upper_mark_eV": -1.3}, "Ge 4s": {"electrons_per_atom": 1.4, "centre_eV": -9.74, "lower_mark_eV": -10.9, "upper_mark_eV": -4.6}, "Ge 4p": {"electrons_per_atom": 3.1, "centre_eV": -4.12, "lower_mark_eV": -6.1, "upper_mark_eV": -1.0}}, "states_at_the_fermi_level_per_eV_per_atom": 0.26, "mean_states_per_eV_per_atom_in_ranges_from_the_fermi_level": {"−1.5 to 0 eV": 0.54, "−0.3 to 0 eV": 0.29, "0 to 0.3 eV": 0.28, "0 to 1.5 eV": 0.5}, "shares_at_the_fermi_level_percent": {"Mn 3d": 32, "Rh 4d": 29, "Ge 4p": 27, "Ge 4s": 4, "the rest": 9}, "states_at_the_fermi_level_per_eV_per_atom_of_its_element": {"Mn 3d": 0.25, "Rh 4d": 0.23, "Ge 4s": 0.032, "Ge 4p": 0.21}}, "structure": {"cell": {"a": 6.179, "b": 3.915, "c": 7.385}, "sites": [["Mn", "4c", 0.0306, 0.25, 0.186], ["Rh", "4c", 0.161, 0.25, 0.5636], ["Ge", "4c", 0.2669, 0.25, 0.8788]], "relaxed_in": "r²SCAN", "starting_structure": "a calculated one from the Alexandria database"}, "ground_state": {"method": "r²SCAN", "program": "our DFT code", "energy_above_hull_meV_per_atom": 23, "magnetic_order": "ferromagnetic"}, "notes_on_the_results": {"notes": ["Within 1.5 eV of the Fermi level the density of states, per eV and atom and averaged over about 0.1 eV, is highest (0.78) at +1.35 eV. Within 1.5 eV of the Fermi level it is lowest (0.26) at +0.05 eV.", "The remaining notes are on the crystal's structure and ground state.", "The crystal's relaxation moved far from the starting structure."]}, "run_times": {"this_property": ["Our DFT code, r²SCAN single point with density of states (12 atoms, 270 k-points, 1,683-point k-mesh for the density of states, spin-polarised): 2.0 min on 16 vCPUs (Intel Xeon)."]}}